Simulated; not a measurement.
{"formula": "Mg4CdTe5", "space_group": "P3m1", "property": "dielectric response", "method": {"name": "r²SCAN perturbation theory for the field, and r²SCAN+rVV10 finite displacements for the vibrations, at 0 K", "program": "dft", "known_error": "In our tests against measurements, in r²SCAN, electronic permittivities of main-group and closed-shell compounds were typically 4% too high (65 crystals), and static ones under 20 were 4% off (85, mostly measured at room temperature)."}, "notes": ["The indices and the reflectance, at normal incidence, hold well below the gap and above the vibrations, and the polarisability is by Clausius and Mossotti's relation. A single permittivity is a mean over directions, and the single index and the reflectance follow from the mean electronic permittivity. The principal indices are listed lowest first, and the birefringence is their spread.", "Tensors have x along a and y in the plane of a and b, and a Born tensor is that of the atom at its site's listed position, with a row for each direction of the field. An element's sites are numbered in the structure's order.", "The listed frequencies are harmonic, at Γ and transverse, with each degenerate set given once. Stability away from Γ wasn't calculated.", "The static permittivity is for a cell that keeps its shape, so it leaves out any part from a piezoelectric strain.", "The values leave out spin–orbit coupling.", "The remaining notes are on the crystal's structure and ground state.", "The gap in r²SCAN+rVV10 is typically 20 to 30% too narrow, by our tests.", "With spin–orbit coupling a gap in r²SCAN+rVV10 is usually too narrow, so it needn't be nearer the real one than the gap without."], "caution": "Some of these results are doubtful; see the notes after them.", "structure": {"cell": {"a": 4.57, "c": 37.234}, "sites": [["Mg", "1a", 0, 0, 0], ["Mg", "1a", 0, 0, 0.199], ["Mg", "1a", 0, 0, 0.3981], ["Mg", "1a", 0, 0, 0.5997], ["Mg", "1a", 0, 0, 0.8012], ["Mg", "1b", "1/3", "2/3", 0.0995], ["Mg", "1b", "1/3", "2/3", 0.2986], ["Mg", "1b", "1/3", "2/3", 0.9005], ["Cd", "1b", "1/3", "2/3", 0.498], ["Cd", "1b", "1/3", "2/3", 0.6995], ["Te", "1a", 0, 0, 0.124], ["Te", "1a", 0, 0, 0.323], ["Te", "1a", 0, 0, 0.5247], ["Te", "1a", 0, 0, 0.7261], ["Te", "1a", 0, 0, 0.925], ["Te", "1b", "1/3", "2/3", 0.0245], ["Te", "1b", "1/3", "2/3", 0.2235], ["Te", "1b", "1/3", "2/3", 0.4221], ["Te", "1b", "1/3", "2/3", 0.6236], ["Te", "1b", "1/3", "2/3", 0.8254]], "relaxed_in": "r²SCAN+rVV10", "starting_structure": "a calculated one from the Alexandria database"}, "values": {"static_permittivity": 7.76, "electronic_permittivity": 5.37, "ionic_permittivity": 2.39, "refractive_index": 2.32, "principal_refractive_indices": [2.315, 2.315, 2.319], "birefringence": 0.003, "reflectance_below_the_gap": 0.158, "electronic_polarisability_Å3_per_formula_unit": 47.6, "static_permittivity_tensor": [[7.65, 0, 0], [0, 7.65, 0], [0, 0, 7.96]], "electronic_permittivity_tensor": [[5.36, 0, 0], [0, 5.36, 0], [0, 0, 5.38]], "born_charges_e": [{"site": "Mg1", "mean": 1.96, "tensor": [[1.89, 0, 0], [0, 1.89, 0], [0, 0, 2.11]]}, {"site": "Mg2", "mean": 1.96, "tensor": [[1.89, 0, 0], [0, 1.89, 0], [0, 0, 2.1]]}, {"site": "Mg3", "mean": 1.9, "tensor": [[1.89, 0, 0], [0, 1.89, 0], [0, 0, 1.93]]}, {"site": "Mg4", "mean": 1.86, "tensor": [[1.83, 0, 0], [0, 1.83, 0], [0, 0, 1.92]]}, {"site": "Mg5", "mean": 1.92, "tensor": [[1.83, 0, 0], [0, 1.83, 0], [0, 0, 2.09]]}, {"site": "Mg6", "mean": 1.96, "tensor": [[1.89, 0, 0], [0, 1.89, 0], [0, 0, 2.11]]}, {"site": "Mg7", "mean": 1.96, "tensor": [[1.89, 0, 0], [0, 1.89, 0], [0, 0, 2.1]]}, {"site": "Mg8", "mean": 1.96, "tensor": [[1.89, 0, 0], [0, 1.89, 0], [0, 0, 2.1]]}, {"site": "Cd1", "mean": 2.06, "tensor": [[2.16, 0, 0], [0, 2.16, 0], [0, 0, 1.84]]}, {"site": "Cd2", "mean": 2.05, "tensor": [[2.16, 0, 0], [0, 2.16, 0], [0, 0, 1.84]]}, {"site": "Te1", "mean": -1.96, "tensor": [[-1.89, 0, 0], [0, -1.89, 0], [0, 0, -2.11]]}, {"site": "Te2", "mean": -1.96, "tensor": [[-1.9, 0, 0], [0, -1.9, 0], [0, 0, -2.09]]}, {"site": "Te3", "mean": -2.04, "tensor": [[-2.13, 0, 0], [0, -2.13, 0], [0, 0, -1.87]]}, {"site": "Te4", "mean": -2.04, "tensor": [[-2.12, 0, 0], [0, -2.12, 0], [0, 0, -1.89]]}, {"site": "Te5", "mean": -1.96, "tensor": [[-1.89, 0, 0], [0, -1.89, 0], [0, 0, -2.11]]}, {"site": "Te6", "mean": -1.96, "tensor": [[-1.89, 0, 0], [0, -1.89, 0], [0, 0, -2.11]]}, {"site": "Te7", "mean": -1.96, "tensor": [[-1.89, 0, 0], [0, -1.89, 0], [0, 0, -2.1]]}, {"site": "Te8", "mean": -1.88, "tensor": [[-1.86, 0, 0], [0, -1.86, 0], [0, 0, -1.91]]}, {"site": "Te9", "mean": -1.87, "tensor": [[-1.86, 0, 0], [0, -1.86, 0], [0, 0, -1.88]]}, {"site": "Te10", "mean": -1.95, "tensor": [[-1.89, 0, 0], [0, -1.89, 0], [0, 0, -2.07]]}], "infrared_active_frequencies_cm-1": [14, 14, 26, 32, 32, 34, 35, 35, 38, 40, 63, 70, 91, 98, 111, 114, 120, 140, 141, 150, 158, 237, 238, 239, 240, 241, 242, 244, 245, 245, 268, 271, 274, 278, 279, 283, 286], "permittivity_that_each_adds": [0.0, 0.0, 0.0, 0.01, 0.01, 0.0, 0.0, 0.0, 0.0, 0.0, 0.0, 0.0, 0.0, 0.0, 0.01, 0.0, 0.0, 0.02, 0.33, 0.19, 0.0, 0.0, 0.0, 0.01, 0.01, 0.01, 0.74, 0.64, 0.18, 0.2, 0.0, 0.0, 0.0, 0.0, 0.0, 0.0, 0.0], "other_optical_frequencies_cm-1": [23], "highest_polar_longitudinal_frequency_cm-1": 289}, "ground_state": {"method": "r²SCAN+rVV10", "program": "dft", "energy_above_hull_meV_per_atom": 1, "magnetic_order": "none"}, "notes_on_the_results": {"notes": ["Of the 2.39 that the ions add to the mean permittivity, 0.74 comes from the vibration at 242 cm⁻¹ (kinetic energy 84% Mg and 16% Te), 0.64 from that at 244 cm⁻¹ (86% Mg and 13% Te) and 0.33 from that at 141 cm⁻¹ (50% Cd and 50% Te). The polar vibrations' mean frequency, weighted by what each adds and taken over inverse squares, is 205 cm⁻¹. That leaves out those under 141 cm⁻¹, which together add only 0.07.", "The lowest optical vibration's kinetic energy is 74% Te, 16% Cd and 11% Mg, and the highest one's 85% Mg and 15% Te.", "The lowest frequency is too near zero to tell whether the crystal would distort, since for such a vibration a real one under 20 cm⁻¹ can't be told from an imaginary one.", "The remaining notes are on the crystal's structure and ground state.", "The ground state's band edges weren't searched for again with spin–orbit coupling, so its gap with that may be too wide."]}, "run_times": {"this_property": ["r²SCAN+rVV10 finite-difference Γ-point phonons with their ground state (20 atoms, 36 k-points): 4.3 min on 16 vCPUs (AMD EPYC).", "r²SCAN DFPT permittivity and Born charges with their ground state (20 atoms, 36 k-points, further k-points of its own for the field's response): 4.5 min on 4 vCPUs (AMD EPYC 9R45).", "Together these used 88 vCPU-minutes."]}}